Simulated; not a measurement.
{"formula": "Li3Cu2O4", "space_group": "C2/m", "property": "electric field gradients and quadrupole couplings", "method": {"name": "r²SCAN", "program": "dft", "known_error": "In our tests on 74 crystals, none a known magnet or with a U, 83 quadrupole couplings lay typically 10% from the measured ones, but small ones can be far off, and in four salts with nearly degenerate d orbitals Fe's Mössbauer splittings were mostly 1.6 to 3 times too large."}, "notes": ["The gradients are for atoms at rest. Vzz is the tensor's principal value of largest size. A coupling is the size of eQVzz/h, for the isotope's tabulated quadrupole moment Q (Stone, IAEA, INDC(NDS)-0833, 2021). A site's number counts its element's sites in the structure's order.", "The gradients are those of the magnetic state, whose order, uneven filling of the orbitals or slight distortion can give a site a gradient or an asymmetry that the structure's symmetry forbids. Where it makes a site's atoms differ, the largest is given. An NQR line leaves out the hyperfine field of that order, which would split it.", "The remaining notes are on the crystal's structure and ground state.", "Without a U, r²SCAN can turn an insulating oxide or halide with moments into a metal.", "r²SCAN can give a metal moments that are too large, or that the real one lacks, and can choose the wrong order."], "caution": "The crystal's structure or ground state is in some doubt; see the notes after the results.", "values": {"sites": {"Li1": {"Vzz_1e21_V_per_m2": 0.19, "asymmetry": 0.16, "isotope": "7Li", "quadrupole_coupling_size_MHz": 0.181, "highest_NQR_line_MHz": 0.091}, "Li2": {"Vzz_1e21_V_per_m2": -0.2, "asymmetry": 0.53, "isotope": "7Li", "quadrupole_coupling_size_MHz": 0.197, "highest_NQR_line_MHz": 0.103}, "Cu": {"Vzz_1e21_V_per_m2": -8.45, "asymmetry": 0.13, "Vzz_axis": "at 89° to its shortest bond (to O)", "isotope": "63Cu", "quadrupole_coupling_size_MHz": 44.9, "highest_NQR_line_MHz": 22.5}, "O1": {"Vzz_1e21_V_per_m2": -7.48, "asymmetry": 0.52, "isotope": "17O", "quadrupole_coupling_size_MHz": 4.63, "highest_NQR_line_MHz": 1.33}, "O2": {"Vzz_1e21_V_per_m2": -8.31, "asymmetry": 0.55, "isotope": "17O", "quadrupole_coupling_size_MHz": 5.15, "highest_NQR_line_MHz": 1.47}}}, "structure": {"cell": {"a": 9.961, "b": 2.754, "c": 7.176, "beta": 117.81}, "sites": [["Li", "2a", 0, 0, 0], ["Li", "4i", 0.3587, 0, 0.629], ["Cu", "4i", 0.155, 0, 0.7663], ["O", "4i", 0.2588, 0, 0.322], ["O", "4i", 0.4382, 0, 0.1578]], "relaxed_in": "r²SCAN", "starting_structure": "a measured one from the Crystallography Open Database"}, "ground_state": {"method": "r²SCAN", "program": "dft", "energy_above_hull_meV_per_atom": 8, "magnetic_order": "ferromagnetic", "kind_of_order_is_decided_in_this_method": false}, "notes_on_the_results": {"notes": ["By Löwdin's projections, Cu's d orbitals hold 9.23 electrons, and dxy + dx²−y² − (dxz + dyz)/2 − dz² is −0.63, with z along the axis of Vzz. These counts move charge from anions to cations, so they compare only between sites with like neighbours, and to about 0.03 electron. A positive imbalance makes Vzz more positive, but uneven p orbitals, which aren't counted, often outweigh it.", "At Li1, Li2, O1 and O2, a coarser mesh of k-points may change the gradient by up to a quarter, or by 0.04 × 10²¹ V/m² where it is small.", "The remaining notes are on the crystal's structure and ground state.", "Learned potentials relaxed some other structures of this formula and put them higher, and DFT didn't calculate them, so one may still be lower.", "The magnetic order is undecided, since the lowest states are too close to rank with confidence."]}, "run_times": {"this_property": ["r²SCAN single point with electric field gradients, 2 runs (9 atoms, spin-polarised): 68 s (2,304 k-points) and 93 s (4,800 k-points) on 16 vCPUs (AMD EPYC).", "r²SCAN single point (9 atoms, 960 k-points, spin-polarised): 30 s on 16 vCPUs (AMD EPYC).", "Together these used 51 vCPU-minutes."]}}